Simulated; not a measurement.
{"formula": "Al4SnO7", "space_group": "Pmn2_1", "property": "surface energy and band edges", "of": {"face": "(1 0 1)", "terminations": ["O, with Sn at 0.22 Å beneath it as cut", "O, with Al at 1.17 Å beneath it as cut"]}, "method": {"name": "r²SCAN on a slab", "program": "dft"}, "notes": ["The cut breaks 5.7 Al–O (1.70 to 1.79 Å) bonds per nm², for the two new faces together.", "The slab's two sides differ, so its energy and stress are their means, and any pair of numbers is in the order of the terminations.", "The slab is bare and stoichiometric. A learned potential (PET-OMat) chose its cut.", "The values leave out spin–orbit coupling.", "The remaining notes are on the crystal's structure and ground state.", "The gap in r²SCAN is typically 20 to 30% too narrow, by our tests."], "caution": "Some of these results are doubtful; see the notes after them.", "values": {"mean_surface_energy_J_per_m2": null, "ionisation_energy_eV": null, "electron_affinity_eV": null}, "structure": {"cell": {"a": 12.64, "b": 5.177, "c": 4.966}, "sites": [["Al", "4b", 0.1207, 0.1699, 0], ["Al", "4b", 0.2443, 0.6732, 0.0139], ["Sn", "2a", 0, 0.6663, 0.3401], ["O", "2a", 0, 0.3104, 0.1005], ["O", "4b", 0.1237, 0.8375, 0.0835], ["O", "4b", 0.1479, 0.1957, 0.6646], ["O", "4b", 0.2199, 0.3643, 0.1676]], "relaxed_in": "r²SCAN", "starting_structure": "a calculated one from the Alexandria database", "slab": {"atoms": 120, "thickness_A": 23.1, "surface_cell": {"a": 5.18, "b": 13.58, "gamma": 90.0}}}, "ground_state": {"method": "r²SCAN", "program": "dft", "energy_above_hull_meV_per_atom": 110, "magnetic_order": "none"}, "notes_on_the_results": {"notes": ["As cut, the slab has an electric field inside, from a polar cut or from charge that passes between its sides, and it wasn't relaxed. Another termination of this face needn't have one. Such a field tilts a slab's levels, and makes its energy depend on its thickness. So its figures are unreliable, and none is given as a value."], "on_the_method": {"known_error": "None applies, since it gives no value."}}, "run_times": {"this_property": ["The learned potential PET-OMat, first guess at the structure, which DFT may not use (24 atoms): 13 s on 4 vCPUs (AMD EPYC).", "The learned potential PET-OMat, screening and relaxations of candidate slabs, 5 runs: from 2.5 min (at most 128 atoms, 1 face) to 9.8 min (at most 128 atoms, 13 faces) on 16 vCPUs (AMD EPYC), summing to 25 min.", "r²SCAN single point, 17 runs: from 8 s (72 atoms, 3 k-points, cell with vacuum) to 4.3 min (120 atoms, 44 k-points, cell with vacuum) on 16 vCPUs (AMD EPYC), summing to 13 min.", "r²SCAN single point, 7 runs: from 13 s (24 atoms, 9 k-points, cell with vacuum) to 39 s (48 atoms, 24 k-points) on 4 vCPUs (AMD EPYC), summing to 2.8 min.", "r²SCAN relaxation in a fixed cell, 10 runs (cell with vacuum): from 14 s (24 atoms, 16 k-points, 5 steps) to 82 s (120 atoms, 8 k-points, 7 steps) on 16 vCPUs (AMD EPYC), summing to 7.3 min.", "r²SCAN single point with band energies, 5 runs (cell with vacuum): from 55 s (48 atoms, 20 k-points, bands at 38 k-points) to 2.1 min (120 atoms, 10 k-points, bands at 18 k-points) on 16 vCPUs (AMD EPYC), summing to 8.1 min.", "r²SCAN single point with band energies, 2 runs (24 atoms, bands at 1 k-point): 11 s (18 k-points) and 13 s (30 k-points) on 4 vCPUs (AMD EPYC).", "HSE06 single point with band energies (24 atoms, 18 k-points, bands at 1 k-point): 20 s on 16 vCPUs (AMD EPYC).", "HSE06 single point, 5 runs (cell with vacuum): from 19 s (24 atoms, 9 k-points) to 83 s (72 atoms, 3 k-points) on 16 vCPUs (AMD EPYC), summing to 4.3 min.", "Together these used 16 vCPU-hours.", "These runs were for 6 cuts of its faces together."]}}